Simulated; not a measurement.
{"layers_of": "O", "formula": "O", "series": "Only the coverage changes.", "face": "Al₃Ta(110)", "about": "Part of a network of reactions for the thermal atomic layer deposition of Al3Ta on itself. The slab was cut from the crystal at rev-vdW-DF2's lattice (a = 3.846, c = 8.550 Å), and is 8.1 Å thick, with its lowest 57% of atoms held and Al outermost. In rev-vdW-DF2 it had the lowest surface energy of 23 endings of 9 low-index faces that aren't polar, each in its smallest cell, at chemical potentials midway between those of the film's equilibria with its two neighbouring solids. In rev-vdW-DF2's tests of this slab with Cl, CO and an adatom, a finer k-mesh than the energies' moved an energy of adsorption by up to 0.01 eV (0.7%), a wider cell (where the site was the same) by 0.01 eV (0.6%), and more held layers by 0.04 eV (2.3%), where the percentages are of those energies' mean size.", "method": "Plane-wave PAW DFT in our DFT code. rev-vdW-DF2 made the structures and vibrations, from starts that learned potentials proposed, and r²SCAN+rVV10, optB88-vdW and RPBE are single points on those structures. optB88-vdW is close kin to rev-vdW-DF2, so their agreement shows little. RPBE has no dispersion, so it binds large fragments too weakly, to the slab and to each other. A star marks what is adsorbed. Energies are electronic, with no zero-point energy unless they say so. PET-MAD ran with D3 dispersion. The slab is Al66Ta18, with its lowest 48 atoms held, in a cell of 1.40 nm² by 22.5 Å, with a dipole correction. Its k-mesh is 2×2 shifted for structures and 3×3 for energies, which are extrapolated from a Gaussian smearing of 0.2 eV. Each energy had a search for lower electronic states. rev-vdW-DF2's also tested for a magnet, and the other methods have spin only where it found one. Each layer is the lowest that was found with every copy whole and touching the slab, and with no atom of the slab over about 1.8 Å from its site. It has to repeat with the cell, so an order that doesn't fit is missed. Copies may not come within bonding distance, of about 1.25 single bonds, except by metal, Si or B atoms, or as bare P. Nothing here tests a layer against breaking up, or against a compound of the film.", "known_errors": ["Against 9 binding energies of H, O and small molecules on Ru, Rh and Ir, derived from measurements, the mean absolute error was 0.33 eV (29% of the mean size) in rev-vdW-DF2, 0.49 (43%) in r²SCAN+rVV10, 0.33 (29%) in optB88-vdW and 0.29 (25%) in RPBE. In rev-vdW-DF2, all of them were too strong. RPBE's error is mostly that of NH₃ and two alkanes, which it binds too weakly or not at all. In rev-vdW-DF2, 7 differences between them of over 0.2 eV (0.61 on average) were 25% off, and 100% had the right sign. So rev-vdW-DF2 missed our pass mark (0.2 eV and 25%, with differences under 50% off and 85% right in sign). Trends between faces are barely tested. No measured case had a halogen, a precursor or a large ligand, or was on Mo or a compound.", "Against the 7 densest layers seen in vacuum on Ru and Rh, the mean absolute error was 0.10 of a layer (17% of the mean size) in rev-vdW-DF2, 0.14 (23%) in r²SCAN+rVV10, 0.10 (17%) in optB88-vdW and 0.08 (14%) in RPBE. Ours end where one more molecule binds by under 30 kT, partly at assumed temperatures, and Cl's and Br's were 56% and 31% too dense in rev-vdW-DF2, though slow sticking may limit the measured ones. Against 2 measured falls of binding with coverage on Ru, the mean absolute error was 0.18 eV (41% of the mean size) in rev-vdW-DF2, 0.15 (34%) in r²SCAN+rVV10, 0.18 (40%) in optB88-vdW and 0.07 (16%) in RPBE. So rev-vdW-DF2 met our pass mark (20% in the layers, and 0.2 eV and 50% in the falls). No measured case was of a large ligand, or on Mo or a compound.", "For 42 random fragments and faces, a search twice as long from another seed differed by 0.010 eV a copy on average over 216 counts (4% of their mean change with coverage), and 0.24 at worst, where no atom of the slab had moved by over 0.8 Å. Where one had, it was 0.037 eV a copy on average over 69 counts (11% of their mean change with coverage), and 0.23 at worst.", "In 54 random cases with no spin in the narrower cells, VASP's r²SCAN+rVV10 gave the changes in a copy's mean energy with coverage within 0.011 eV of this program's on average (2.4% of their mean size), and 0.05 eV at worst."], "search": "At each count the learned potential PET-MAD began 64 to 128 relaxations, of ordered and random arrangements and of changes to the lowest. Another learned potential also ranked the lowest, with short anneals. DFT relaxed up to 4 of each count, and a lower one may exist.", "reaction": "½ O2(g) → O*", "how_to_read": "A further copy's energy is the mean for those added since the row before. Structures have z from the clean slab's highest atom. Only the last listed copy vibrates, with everything else still, and it needn't be a typical one.", "clean_face_in_rev-vdW-DF2": {"sides_Å": [[10.88, 0.0], [-2.72, 12.82]], "repeats_of_its_smallest_cell": 6, "work_function_eV": 4.01, "highest_atoms_Å": "Ta 2.72 0.00 -1.26; Ta 8.16 0.00 -1.26; Ta 5.44 4.28 -1.26; Ta 0.00 4.27 -1.26; Ta 2.72 8.55 -1.26; Ta 8.16 8.55 -1.26; Al 5.44 0.00 -1.05; Al 0.00 0.00 -1.05; Al 8.16 4.28 -1.05; Al 2.72 4.27 -1.05; Al 5.44 8.55 -1.05; Al 0.00 8.55 -1.05; Al 6.80 2.14 0.00; Al 1.36 2.14 0.00; Al -1.36 6.41 0.00; Al 4.08 6.41 0.00; Al 6.80 10.69 0.00; Al 1.36 10.69 0.00; Al 4.08 2.14 0.00; Al 9.52 2.14 0.00; Al 6.80 6.41 0.00; Al 1.36 6.41 0.00; Al 4.08 10.69 0.00; Al -1.36 10.69 0.00"}, "layers": [{"copies": 1, "per_nm²": 0.7, "each_further_copy_eV": {"rev-vdW-DF2": -3.98, "r²SCAN+rVV10": -4.07, "optB88-vdW": -4.11, "RPBE": -3.47, "range": "0.64 eV, 16% of their mean size (0.13 eV without RPBE)", "signs": "agree"}, "in_rev-vdW-DF2": {"copies_by_their_bonds": {"O to 2 Al and 1 Ta": 1}, "bonds_to_the_slab_Å": {"O–Al": "1.79", "O–Ta": "2.32"}, "mean_bader_charge_e": -1.63, "work_function_eV": 4.03, "largest_move_of_a_slab_atom_Å": 0.15, "the_last_copy's_wavenumbers_cm-1": "255 437 596", "structure_Å": "O 2.73 1.42 0.65"}}, {"copies": 6, "per_nm²": 4.3, "each_further_copy_eV": {"rev-vdW-DF2": -4.11, "r²SCAN+rVV10": -4.22, "optB88-vdW": -4.25, "RPBE": -3.56, "range": "0.69 eV, 17% of their mean size (0.14 eV without RPBE)", "signs": "agree"}, "mean_of_all_copies_eV": {"rev-vdW-DF2": -4.09, "r²SCAN+rVV10": -4.2, "optB88-vdW": -4.23, "RPBE": -3.54}, "in_rev-vdW-DF2": {"copies_by_their_bonds": {"O to 2 Al and 1 Ta": 4, "O to 3 Al": 2}, "bonds_to_the_slab_Å": {"O–Al": "1.75 to 1.90", "O–Ta": "2.28 to 2.44"}, "to_the_nearest_other_copy_Å": "2.71 to 4.57", "mean_bader_charge_e": -1.67, "work_function_eV": 4.25, "largest_move_of_a_slab_atom_Å": 0.24, "the_last_copy_is_bonded": "O to 2 Al and 1 Ta", "the_last_copy's_wavenumbers_cm-1": "242 490 692", "structure_Å": "O 2.72 10.05 0.69; O 8.17 7.16 0.53; O 5.44 2.74 0.71; O -0.01 7.34 0.65; O 5.45 7.32 0.65; O 2.72 7.14 0.58"}}, {"copies": 12, "per_nm²": 8.6, "each_further_copy_eV": {"rev-vdW-DF2": -3.92, "r²SCAN+rVV10": -4.06, "optB88-vdW": -4.05, "RPBE": -3.45, "range": "0.61 eV, 16% of their mean size (0.14 eV without RPBE)", "signs": "agree"}, "mean_of_all_copies_eV": {"rev-vdW-DF2": -4.0, "r²SCAN+rVV10": -4.13, "optB88-vdW": -4.14, "RPBE": -3.5}, "in_rev-vdW-DF2": {"copies_by_their_bonds": {"O to 2 Al and 1 Ta": 8, "O to 2 Al": 2, "O to 3 Al": 2}, "bonds_to_the_slab_Å": {"O–Al": "1.69 to 1.85", "O–Ta": "2.05 to 2.60"}, "to_the_nearest_other_copy_Å": "2.50 to 2.90", "work_function_eV": 5.1, "largest_move_of_a_slab_atom_Å": 0.6, "the_last_copy_is_bonded": "O to 3 Al", "the_last_copy's_wavenumbers_cm-1": "357 460 612", "structure_Å": "O 5.55 11.38 0.74; O 0.08 2.87 0.82; O 2.67 7.07 0.86; O 5.49 1.96 1.40; O 8.11 6.23 1.56; O 2.64 9.96 0.71; O 8.21 1.35 0.65; O -0.14 5.70 0.54; O 5.44 5.12 0.64; O 2.59 0.85 0.78; O 5.37 7.62 0.61; O 2.96 3.31 0.36"}}, {"copies": 15, "per_nm²": 10.8, "each_further_copy_eV": {"rev-vdW-DF2": -4.09, "r²SCAN+rVV10": -4.22, "optB88-vdW": -4.25, "RPBE": -3.53, "range": "0.72 eV, 18% of their mean size (0.16 eV without RPBE)", "signs": "agree"}, "mean_of_all_copies_eV": {"rev-vdW-DF2": -4.02, "r²SCAN+rVV10": -4.15, "optB88-vdW": -4.16, "RPBE": -3.51}, "in_rev-vdW-DF2": {"copies_by_their_bonds": {"O to 2 Al and 1 Ta": 8, "O to 2 Al": 4, "O to 3 Al": 3}, "bonds_to_the_slab_Å": {"O–Al": "1.70 to 1.89", "O–Ta": "2.02 to 2.55"}, "to_the_nearest_other_copy_Å": "2.51 to 3.10", "copies_under_a_slab_atom": 1, "mean_bader_charge_e": -1.64, "work_function_eV": 5.31, "largest_move_of_a_slab_atom_Å": 0.66, "the_last_copy_is_bonded": "O to 2 Al and 1 Ta", "the_last_copy's_wavenumbers_cm-1": "340 441 634", "structure_Å": "O 2.80 7.24 0.73; O 0.15 10.48 1.32; O 5.46 11.30 0.76; O 5.69 7.53 0.37; O 2.80 0.79 0.62; O 5.36 1.98 1.42; O 0.05 5.66 0.58; O 8.00 1.25 0.62; O 8.08 9.36 0.70; O 5.26 5.07 0.78; O 8.40 11.84 0.39; O 8.19 6.19 1.40; O 2.52 3.30 0.57; O 0.00 1.91 1.55; O 9.32 3.66 -0.08"}}, {"copies": 18, "per_nm²": 12.9, "mean_of_all_copies_eV": {"rev-vdW-DF2": -4.08, "r²SCAN+rVV10": -4.22, "optB88-vdW": -4.23, "RPBE": -3.56}, "in_rev-vdW-DF2": {"copies_by_their_bonds": {"O to 2 Al and 1 Ta": 9, "O to 2 Al": 5, "O to 3 Al": 2, "O to 3 Al and 1 Ta": 2}, "bonds_to_the_slab_Å": {"O–Al": "1.68 to 1.92", "O–Ta": "1.98 to 2.64"}, "to_the_nearest_other_copy_Å": "2.47 to 2.98", "copies_under_a_slab_atom": 2, "work_function_eV": 5.31, "largest_move_of_a_slab_atom_Å": 1.61, "the_last_copy_is_bonded": "O to 2 Al and 1 Ta", "the_last_copy's_wavenumbers_cm-1": "167 528 716", "structure_Å": "O 1.42 12.31 -0.03; O -0.11 10.41 1.57; O 5.36 10.72 1.34; O 5.66 7.33 0.39; O -1.12 7.79 -0.07; O 8.25 0.96 0.69; O 0.18 5.53 0.75; O 7.92 9.24 0.71; O 5.44 2.05 1.68; O 5.15 4.90 1.02; O 8.14 11.74 0.60; O 1.41 0.92 -0.11; O 8.12 5.99 1.64; O 2.67 3.06 1.61; O 7.48 3.33 0.06; O -0.29 2.97 0.73; O 2.70 9.85 0.61; O 2.80 7.04 0.87"}}, {"copies": 24, "per_nm²": 17.2, "mean_of_all_copies_eV": {"rev-vdW-DF2": -4.15, "r²SCAN+rVV10": -4.28, "optB88-vdW": -4.31, "RPBE": -3.57}, "in_rev-vdW-DF2": {"copies_by_their_bonds": {"O to 3 Al": 7, "O to 2 Al and 1 Ta": 6, "O to 3 Al and 1 Ta": 6, "O to 2 Al": 5}, "bonds_to_the_slab_Å": {"O–Al": "1.67 to 2.27", "O–Ta": "1.92 to 2.26"}, "to_the_nearest_other_copy_Å": "2.43 to 2.85", "copies_under_a_slab_atom": 6, "mean_bader_charge_e": -1.64, "work_function_eV": 4.64, "largest_move_of_a_slab_atom_Å": 1.67, "the_last_copy_is_bonded": "O to 3 Al", "the_last_copy's_wavenumbers_cm-1": "315 498 716", "structure_Å": "O 8.12 1.03 0.42; O -0.01 1.15 0.62; O 7.52 8.40 0.67; O 4.36 9.25 -0.24; O 3.02 11.41 1.00; O 0.23 10.82 1.75; O 2.70 1.11 0.44; O 5.45 6.95 0.82; O 5.41 1.30 0.69; O 8.15 3.46 0.49; O -0.16 3.68 0.78; O 2.09 8.66 0.89; O 6.92 5.61 -0.70; O 8.27 5.80 1.92; O 2.64 3.54 0.59; O 9.56 5.54 -0.56; O 3.86 5.56 -0.79; O 0.14 6.45 1.82; O 5.21 3.92 0.77; O 1.31 7.02 -0.76; O 2.98 6.10 1.85; O -0.98 9.00 -0.09; O 5.71 10.56 1.78; O 8.40 11.20 0.84"}}, {"copies": 26, "per_nm²": 18.6, "mean_of_all_copies_eV": {"rev-vdW-DF2": -4.18, "r²SCAN+rVV10": -4.33, "optB88-vdW": -4.34, "RPBE": -3.59}, "in_rev-vdW-DF2": {"copies_by_their_bonds": {"O to 3 Al and 1 Ta": 8, "O to 3 Al": 6, "O to 2 Al": 6, "O to 2 Al and 1 Ta": 6}, "bonds_to_the_slab_Å": {"O–Al": "1.67 to 2.40", "O–Ta": "2.01 to 2.26"}, "to_the_nearest_other_copy_Å": "2.39 to 2.89", "copies_under_a_slab_atom": 10, "mean_bader_charge_e": -1.63, "work_function_eV": 5.18, "largest_move_of_a_slab_atom_Å": 1.76, "the_last_copy_is_bonded": "O to 2 Al and 1 Ta", "the_last_copy's_wavenumbers_cm-1": "307 394 670", "structure_Å": "O 5.43 7.48 0.98; O 6.80 11.79 -0.53; O 4.27 9.50 -0.55; O 8.05 11.11 1.78; O 5.44 10.49 1.48; O -1.38 8.41 0.33; O 8.04 6.33 1.88; O 7.00 5.89 -0.79; O 3.89 12.08 -0.15; O 2.85 7.68 0.64; O 9.52 5.58 -0.42; O 5.27 4.97 0.76; O 8.50 0.79 1.14; O 0.13 0.98 0.40; O 2.25 10.50 1.51; O 0.24 6.57 1.69; O 8.03 3.26 0.39; O 2.58 5.20 0.35; O 6.57 1.52 -0.90; O -0.20 3.48 0.77; O 4.05 0.38 0.03; O 4.15 2.96 -0.63; O 5.61 1.96 1.79; O 2.59 2.21 1.74; O 1.56 2.90 -0.86; O -0.47 11.21 0.35"}}, {"copies": 27, "per_nm²": 19.4, "mean_of_all_copies_eV": {"rev-vdW-DF2": -4.18, "r²SCAN+rVV10": -4.34, "optB88-vdW": -4.33, "RPBE": -3.59}, "in_rev-vdW-DF2": {"copies_by_their_bonds": {"O to 2 Al and 1 Ta": 9, "O to 2 Al": 7, "O to 3 Al and 1 Ta": 6, "O to 3 Al": 5}, "bonds_to_the_slab_Å": {"O–Al": "1.68 to 2.08", "O–Ta": "1.97 to 2.28"}, "to_the_nearest_other_copy_Å": "2.42 to 2.87", "copies_under_a_slab_atom": 10, "mean_bader_charge_e": -1.62, "work_function_eV": 5.76, "largest_move_of_a_slab_atom_Å": 1.16, "the_last_copy_is_bonded": "O to 2 Al", "the_last_copy's_wavenumbers_cm-1": "220 492 837", "structure_Å": "O 4.22 0.29 0.13; O 4.07 2.89 -0.71; O 5.65 2.10 1.74; O 0.15 1.11 0.43; O 2.51 5.08 0.38; O -0.13 3.60 0.62; O 5.20 4.81 0.73; O -0.56 11.89 0.49; O 6.54 1.57 -0.96; O 8.45 10.42 1.87; O 0.15 6.53 1.58; O 2.47 11.04 1.89; O 3.95 12.05 -0.20; O 8.41 0.95 0.76; O 2.80 7.57 0.60; O 6.94 11.74 -0.37; O 9.51 5.67 -0.67; O 8.06 3.42 0.32; O 5.38 7.29 0.68; O 6.94 5.68 -0.85; O 7.99 6.26 1.75; O 5.45 10.70 1.95; O 6.93 9.20 -0.04; O 4.12 9.57 -0.29; O -1.42 8.29 0.10; O 0.53 9.71 0.47; O 2.61 2.25 1.61"}}, {"copies": 30, "per_nm²": 21.5, "mean_of_all_copies_eV": {"rev-vdW-DF2": -4.2, "r²SCAN+rVV10": -4.36, "optB88-vdW": -4.37, "RPBE": -3.61}, "in_rev-vdW-DF2": {"copies_by_their_bonds": {"O to 3 Al and 1 Ta": 9, "O to 2 Al and 1 Ta": 9, "O to 2 Al": 9, "O to 3 Al": 3}, "bonds_to_the_slab_Å": {"O–Al": "1.66 to 2.35", "O–Ta": "1.97 to 2.49"}, "to_the_nearest_other_copy_Å": "2.41 to 2.86", "copies_under_a_slab_atom": 16, "mean_bader_charge_e": -1.61, "work_function_eV": 6.33, "largest_move_of_a_slab_atom_Å": 1.37, "the_last_copy_is_bonded": "O to 2 Al", "the_last_copy's_wavenumbers_cm-1": "204 494 901", "structure_Å": "O 6.29 9.03 0.27; O 0.06 1.04 0.69; O -1.12 12.05 -0.10; O 5.22 10.99 1.98; O -1.36 9.65 -0.56; O 6.69 0.98 -0.14; O 8.49 7.69 0.86; O 3.04 9.10 0.78; O 2.39 11.57 1.22; O 0.07 10.01 1.88; O 6.99 3.80 -0.01; O -0.37 3.51 0.55; O 1.69 2.71 -0.83; O 4.11 6.99 -0.58; O 1.26 9.84 -0.80; O 5.78 6.29 1.68; O 5.43 2.38 2.07; O 2.37 2.64 1.95; O 6.75 6.98 -0.91; O 0.46 7.51 0.21; O 3.92 1.07 0.07; O 9.40 5.59 -0.68; O 2.86 6.30 1.99; O -0.19 5.84 2.08; O 4.14 4.17 0.26; O 1.60 5.11 -0.16; O 4.03 11.36 -0.69; O 6.78 11.69 -0.41; O 8.39 2.03 1.76; O 8.14 10.68 1.87"}}, {"copies": 31, "per_nm²": 22.2, "mean_of_all_copies_eV": {"rev-vdW-DF2": -4.15, "r²SCAN+rVV10": -4.31, "optB88-vdW": -4.32, "RPBE": -3.56}, "in_rev-vdW-DF2": {"copies_by_their_bonds": {"O to 3 Al and 1 Ta": 10, "O to 2 Al": 9, "O to 2 Al and 1 Ta": 8, "O to 3 Al": 3, "O to 3 Al and 2 Ta": 1}, "bonds_to_the_slab_Å": {"O–Al": "1.65 to 2.20", "O–Ta": "1.99 to 2.63"}, "to_the_nearest_other_copy_Å": "2.43 to 2.84", "copies_under_a_slab_atom": 17, "work_function_eV": 6.31, "largest_move_of_a_slab_atom_Å": 1.35, "the_last_copy_is_bonded": "O to 2 Al", "the_last_copy's_wavenumbers_cm-1": "229 646 658", "structure_Å": "O -1.11 1.23 -0.91; O 1.69 2.58 -0.77; O 8.11 3.08 0.54; O 9.53 5.54 -0.70; O 1.63 5.12 -0.19; O -0.24 5.80 2.03; O 2.54 2.84 1.97; O 8.17 0.59 0.91; O 0.44 7.55 0.22; O 2.79 6.34 2.03; O 4.19 4.22 0.28; O 6.80 5.29 -0.19; O 8.41 7.55 0.64; O -1.32 12.33 -0.04; O 3.87 1.08 0.11; O 6.39 1.15 -0.68; O 6.82 11.44 -0.60; O 5.60 2.24 1.93; O 4.19 6.99 -0.57; O 5.64 6.53 1.88; O 8.12 10.54 1.82; O -1.37 9.77 -0.60; O 5.25 10.62 1.93; O 4.04 11.38 -0.70; O 2.97 9.11 0.75; O 1.24 9.86 -0.83; O 6.39 8.78 0.09; O 0.05 10.24 1.83; O 2.42 11.63 1.15; O -0.28 3.42 0.49; O 10.87 1.22 1.67"}}], "denser_layers": "With 32 copies PET-MAD's relaxations left no such layer: two copies came within bonding distance (22 starts); one of the slab's atoms left its site (10 starts). DFT didn't try that count. So the last row is where the search ended, and a real layer may saturate before or after it.", "lower_structures": ["In rev-vdW-DF2, with 26 in the cell, a start in which one of the slab's atoms left its site ended 2.16 eV a cell lower, so that layer is at best metastable.", "In rev-vdW-DF2, with 27 in the cell, a start in which one of the slab's atoms left its site ended 0.56 eV a cell lower, so that layer is at best metastable.", "In rev-vdW-DF2, with 31 in the cell, a start in which one of the slab's atoms left its site ended 2.96 eV a cell lower, so that layer is at best metastable."], "doubts": ["Some of these results are doubtful; see the notes after them."], "notes_on_the_results": {"doubts": ["With 18, 24, 26, 27, 30, 31 in the cell, atoms of the slab move by up to 1.8 Å, which the listed structures don't show. So those energies include a lifting of atoms or a rebuilding of the face, which wasn't searched for itself. They can lie several eV a cell above the lowest, so no further copy's energy is listed between such a row and the next."]}, "run_times": ["a search for a fragment's layers with the learned potential PET-MAD (117 atoms): 8,488 s on 16 vCPUs (AMD EPYC).", "anneals by molecular dynamics, and relaxations with a learned potential, and not DFT, 10 runs (85 to 115 atoms): 92 to 141 s each on one shared H100.", "relaxations with a learned potential, and not DFT, 10 runs (85 to 115 atoms): 1 to 3 s each on one shared H100.", "rev-vdW-DF2 relaxation of a slab in our DFT code, 40 runs (84 to 115 atoms): 35 to 277 s each on 16 vCPUs (AMD EPYC, Intel Xeon).", "rev-vdW-DF2 single point on a slab in our DFT code, with a search for lower electronic states, 12 runs (84 to 115 atoms): 15 to 502 s each on 16 vCPUs (AMD EPYC, Intel Xeon).", "r²SCAN+rVV10 single point on a slab in our DFT code, with a search for lower electronic states, 11 runs (84 to 115 atoms): 89 to 270 s each on 16 vCPUs (AMD EPYC).", "optB88-vdW single point on a slab in our DFT code, with a search for lower electronic states, 11 runs (84 to 115 atoms): 43 to 97 s each on 16 vCPUs (AMD EPYC, Intel Xeon).", "RPBE single point on a slab in our DFT code, with a search for lower electronic states, 11 runs (84 to 115 atoms): 25 to 81 s each on 16 vCPUs (AMD EPYC).", "rev-vdW-DF2 force constants of an adsorbate by finite differences in our DFT code, 10 runs (85 to 115 atoms): 81 to 208 s each on 16 vCPUs (AMD EPYC, Intel Xeon)."]}